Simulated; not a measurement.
{"material": "amorphous ZrO₂", "defect": "Eu in place of Zr", "method": "These results are calculated by density functional theory, in the hybrid HSE06 unless a key names another functional. The film is modelled by 6 periodic cells, with no surface, which were chosen from 12 for a low energy and a wide gap. First the learned potential PET-MAD-S 1.6 quenched them from the melt at about 70 K/ps, with springs to keep hot anions from pairing. r²SCAN then aged each by keeping whichever of over 100 local disturbances lowered it, and r²SCAN+rVV10 relaxed it to zero stress. Plain r²SCAN then relaxed its atoms once more. Each site is a random Zr atom of a cell. The film only relaxes about the defect, and isn't melted or annealed with it, so an impurity that was there during growth may be bonded otherwise. Our plane-wave PAW DFT code relaxed each charge at fixed volume and spin, first in r²SCAN (500 eV) from distorted starts and from the neighbouring charges' structures, and then in HSE06 (450 eV) from the best of those, at Γ. Spin–orbit coupling and zero-point motion are left out. Charged cells have Kumagai and Oba's correction, and vertical levels that of Gake et al., both in our own code, with the film's dielectric constants from perturbation theory in r²SCAN, at Γ in one to three of its cells.", "known_error": "In our tests, mostly on vacancies, H and main-group guests in oxides and nitrides, a site's thermodynamic level in HSE06 moved by 0.05 eV in VASP at the same structures (root mean square), by 0.2 in a cell four times as large, and by 0.2 with 60% more starts, which moved a mean of six sites by 0.1. Most hardly moved, and a few by 1 eV or more. Those starts moved HSE06's vertical levels by 0.4 eV, and formation energies in both HSE06 and r²SCAN by 0.2, apart from two sites in Si₃N₄. Where we compared them, HSE06's gaps of such cells lay from about 1.5 eV under measured ones (SiO₂ and AlN) to about 1 over (Nb₂O₅), so whether a level near an edge is in a real film's gap isn't settled.", "check_against_measurements": "In HSE06, eleven vertical levels in amorphous oxides were 0.9 eV from measured absorption, photoemission and detrapping energies (root mean square), which misses our bar of 0.6, though an absorption also has the attraction that these leave out. The error in a change was 1.2 eV, against 2.1 for predicting none. HSE06's thermodynamic levels in two silicate glasses failed against redox potentials in melts: under 80% of pairs were in order, and changes were worse than predicting none. A melt compensates each charge and these cells don't, and the errors follow the defect's charge, by about 1 eV for each unit.", "warnings": ["Where a relaxed state has an unpaired hole on the film's anions, its spin was only tried parallel to the 4f shell's."], "definitions": "A level is the Fermi level at which two relaxed charges are equal in energy, whatever barrier lies between them. A vertical level keeps the atoms of its first charge, and has no attraction between electron and hole. Each method's edges are its own highest filled and lowest empty levels of the same cell with nothing added. They can be tail states, and they and the film's own traps can lie on the miscoordinated atoms that a fast quench leaves. U is the level at which a charge gains an electron less that at which it loses one. It is given only at sites where every carrier is on or beside the defect, and the spin on the Eu changes in both steps with no bond between anions made or broken, so its mean needn't be the difference of the mean levels. A carrier counts as spread if under about half of it lies in a sphere of 15 atoms' volume. So small a cell can't hold a shallow, hydrogen-like state. A state with no unpaired electron is spin-restricted. Each method has its own state of each charge, which is the lowest that it found, except that one with a spread carrier has to be 0.7 eV lower to count, and one with a carrier trapped elsewhere 0.5 eV. Charges that weren't tried can be lower, as the film itself can trap further carriers. A bond is any contact within 0.45 Å of the covalent radii's sum that no third atom bridges at over 80°. Formation energies have the Fermi level at the method's own valence edge, and exchange atoms with distorted bcc Eu and ω-Zr. They leave out what the glass itself gained, where undoing the defect shows a gain. If the Eu held all the change, its formal valence would be the charge plus 4. An atom's spin or share is that in its Voronoi cell.", "charges_tried": ["0", "−1", "−2"], "site": "4 of 6", "place_angstrom": [5.44, 2.51, 7.7], "bonds_of_the_Zr_that_was_there_in_r2scan": "O at 2.05, O at 2.06, O at 2.09, O at 2.19, O at 2.20, O at 2.25, O at 2.35 Å", "the_host_cells_atoms_by_number_of_bonds_in_r2scan": {"O": {"2": 1, "3": 39, "4": 31, "5": 1}, "Zr": {"5": 1, "6": 10, "7": 18, "8": 6, "9": 1}}, "structure_before_relaxing_made_from_the_r2scan_host": {"lattice_angstrom": [[11.041, -0.107, 0.122], [-0.105, 10.782, 0.028], [0.122, 0.026, 10.953]], "positions_angstrom": {"O1": [5.51, 8.08, 8.32], "O2": [8.86, 9.59, 6.84], "O3": [7.61, 2.28, 3.08], "O4": [1.16, 2.98, 8.62], "O5": [11.15, 0.5, 3.02], "O6": [10.38, 8.75, 3.16], "O7": [1.52, 3.02, 2.98], "O8": [6.47, 6.99, 5.69], "O9": [3.62, 4.67, 4.07], "O10": [1.68, 5.75, 6.64], "O11": [10.13, 2.62, 3.97], "O12": [0.01, 10.02, 5.31], "O13": [8.97, 2.96, 6.81], "O14": [3.44, 6.19, 1.74], "O15": [5.95, 10.81, 1.0], "O16": [10.96, 1.45, 0.61], "O17": [1.36, 7.7, 2.43], "O18": [6.65, 10.37, 7.87], "O19": [3.98, 9.47, 10.57], "O20": [6.3, 4.5, 7.44], "O21": [0.98, 7.93, 10.6], "O22": [0.72, 5.46, 1.34], "O23": [4.55, 5.43, 10.55], "O24": [4.47, 9.23, 6.11], "O25": [5.47, 8.26, 1.84], "O26": [9.02, 11.32, 9.09], "O27": [6.74, 1.75, 6.03], "O28": [7.2, 5.17, 1.77], "O29": [3.93, 6.95, 5.13], "O30": [5.68, 6.32, 3.46], "O31": [2.52, 0.99, 10.52], "O32": [7.64, -1.32, 10.39], "O33": [5.76, 2.84, 0.75], "O34": [9.82, 8.29, 8.94], "O35": [1.56, 7.88, 5.03], "O36": [2.75, 9.08, 8.3], "O37": [1.91, 10.08, 1.52], "O38": [4.08, 3.5, 6.29], "O39": [7.22, 4.72, 9.86], "O40": [0.88, 5.55, 4.19], "O41": [8.94, 8.22, 0.98], "O42": [7.56, 8.13, 3.37], "O43": [6.88, 9.59, 5.28], "O44": [6.84, 4.45, 4.73], "O45": [9.06, 0.79, 5.12], "O46": [0.67, 7.89, 7.31], "O47": [8.34, 10.53, 2.71], "O48": [5.5, -0.41, 3.36], "O49": [9.83, 6.15, 10.54], "O50": [5.21, 0.97, 9.47], "O51": [3.99, 3.34, 8.91], "O52": [4.86, 1.91, 4.15], "O53": [9.47, 3.35, 9.7], "O54": [9.57, 6.08, 2.7], "O55": [1.84, 5.56, 9.3], "O56": [7.26, 2.23, 8.6], "O57": [9.19, 7.46, 5.36], "O58": [6.47, 7.07, 10.67], "O59": [8.13, 1.59, 0.54], "O60": [2.18, 0.72, 4.27], "O61": [10.13, 5.5, 7.65], "O62": [3.83, 1.21, 1.72], "O63": [4.37, 0.84, 7.04], "O64": [9.39, 4.86, 4.84], "O65": [3.43, 8.74, 3.34], "O66": [2.5, 3.34, 0.59], "O67": [1.54, 2.87, 5.88], "O68": [10.7, 0.94, 7.19], "O69": [9.55, 3.51, 1.63], "O70": [7.68, 6.7, 8.24], "O71": [0.52, 10.59, 9.18], "O72": [4.08, 5.98, 7.49], "Zr73": [10.72, 9.62, 7.65], "Zr74": [2.8, 7.58, 6.77], "Zr75": [7.3, 9.25, 1.59], "Zr76": [3.0, 2.78, 4.47], "Zr77": [8.45, 4.33, 8.25], "Zr78": [0.15, 6.69, 9.0], "Zr79": [7.26, 0.61, 10.04], "Zr80": [8.38, 7.53, 10.12], "Zr81": [1.66, 1.44, 1.62], "Zr82": [7.89, 3.7, 0.48], "Zr83": [10.78, 4.38, 3.03], "Zr84": [10.85, 1.71, 9.5], "Zr85": [5.32, 11.05, 5.41], "Zr86": [4.04, 9.83, 1.67], "Zr87": [5.87, 1.57, 2.38], "Zr88": [5.1, 5.24, 5.52], "Zr89": [5.41, 8.26, 4.19], "Zr90": [10.85, 6.29, 5.84], "Zr91": [1.23, 9.45, 3.61], "Zr92": [1.96, 9.71, 10.28], "Zr93": [7.88, 6.15, 3.91], "Zr94": [2.4, 4.1, 7.58], "Zr95": [9.0, 9.47, 4.52], "Zr96": [2.4, 5.25, 0.23], "Zr97": [5.48, 6.19, 1.32], "Zr98": [2.59, 6.54, 3.58], "Zr99": [8.26, 3.01, 4.91], "Zr100": [0.26, 1.38, 5.06], "Zr101": [9.49, 1.45, 2.2], "Zr102": [7.15, 8.35, 7.05], "Zr103": [4.1, 2.28, 10.67], "Zr104": [10.69, 7.28, 1.55], "Zr105": [8.44, 0.9, 7.16], "Zr106": [4.62, 9.93, 8.41], "Zr107": [5.67, 6.0, 8.92], "Eu108": [5.44, 2.51, 7.7]}}, "gap_in_hse06_ev": 4.98, "gap_in_r2scan_ev": 3.82, "levels": [{"charges": "0/−1", "above_valence_edge_in_hse06_ev": 0.97, "below_conduction_edge_in_hse06_ev": 4.01, "above_valence_edge_in_r2scan_ev": 0.32, "notes_on_hse06": ["Here a carrier lies mainly on the film's atoms beyond the defect's first neighbours at charge 0, in a trap that the film has anyway or that the defect made."]}, {"charges": "−1/−2", "above_valence_edge_in_hse06_ev": 4.02, "below_conduction_edge_in_hse06_ev": 0.96, "above_valence_edge_in_r2scan_ev": 2.85}], "vertical_levels": [{"from_charge": "−1", "to_charge": "−2", "above_valence_edge_in_hse06_ev": 4.93, "below_conduction_edge_in_hse06_ev": 0.05}, {"from_charge": "−2", "to_charge": "−1", "above_valence_edge_in_hse06_ev": 3.04, "below_conduction_edge_in_hse06_ev": 1.94}], "states_in_hse06": [{"charge": "0", "unpaired_electrons": 7, "carriers": "some trapped elsewhere in the film", "lowest_of_the_charges_tried_at_fermi_levels": "below 0.97 eV", "formation_energy_in_r2scan_ev": 4.15, "bonds_of_the_added_Eu": "O at 2.21, O at 2.25, O at 2.29, O at 2.31, O at 2.33, O at 2.38, O at 2.47 Å", "atoms_with_most_spin": [{"atom": "Eu108", "spin": 6.0}, {"atom": "O6", "spin": 0.56, "from_the_added_atom_angstrom": 8.4, "bonds": "Zr at 2.12, Zr at 2.23, Zr at 2.25 Å"}, {"atom": "O17", "spin": 0.39, "from_the_added_atom_angstrom": 8.4, "bonds": "Zr at 2.05, Zr at 2.13, Zr at 2.14 Å"}], "other_minima": [{"uncorrected_energy_over_this_in_hse06_ev": 0.42, "unpaired_electrons": 7}, {"uncorrected_energy_over_this_in_hse06_ev": 0.69, "unpaired_electrons": 7}], "unpaired_electrons_tried_in_either_method": [7], "starts": {"HSE06": 3, "r²SCAN": 9}, "largest_force_ev_per_angstrom": 0.012, "relaxed_positions_of_atoms_that_moved_over_0.15_angstrom": {"O6": [10.5, 8.75, 3.02], "O17": [1.19, 7.7, 2.54], "O20": [6.37, 4.69, 7.44], "O24": [4.74, 9.15, 6.15], "O38": [3.96, 3.64, 6.28], "O51": [3.8, 3.37, 9.0], "O57": [9.32, 7.46, 5.21], "O63": [4.3, 0.72, 6.96], "O70": [7.64, 6.94, 8.25], "Zr102": [6.96, 8.48, 7.03], "Zr104": [10.64, 7.21, 1.42]}}, {"charge": "−1", "unpaired_electrons": 6, "carriers": "on or beside the defect", "lowest_of_the_charges_tried_at_fermi_levels": "above 0.97 eV and below 4.02 eV", "formation_energy_in_r2scan_ev": 4.46, "correction_included_in_hse06_ev": 0.0, "bonds_of_the_added_Eu": "O at 2.20, O at 2.25, O at 2.29, O at 2.30, O at 2.32, O at 2.38, O at 2.47 Å", "atoms_with_most_spin": [{"atom": "Eu108", "spin": 6.0}], "unpaired_electrons_tried_in_either_method": [6], "starts": {"HSE06": 1, "r²SCAN": 10}, "largest_force_ev_per_angstrom": 0.028, "relaxed_positions_of_atoms_that_moved_over_0.15_angstrom": {"O20": [6.37, 4.69, 7.44], "O24": [4.7, 9.15, 6.16], "O38": [3.95, 3.64, 6.29], "O51": [3.79, 3.36, 9.0], "O63": [4.29, 0.73, 6.95], "O70": [7.66, 6.93, 8.25], "Zr102": [7.0, 8.47, 7.03]}}, {"charge": "−2", "unpaired_electrons": 7, "carriers": "on or beside the defect", "lowest_of_the_charges_tried_at_fermi_levels": "above 4.02 eV", "formation_energy_in_r2scan_ev": 7.32, "correction_included_in_hse06_ev": 0.17, "bonds_of_the_added_Eu": "O at 2.30, O at 2.36, O at 2.38, O at 2.40, O at 2.43, O at 2.49, O at 2.53 Å", "atoms_with_most_spin": [{"atom": "Eu108", "spin": 6.81}], "unpaired_electrons_tried_in_either_method": [7], "starts": {"HSE06": 1, "r²SCAN": 9}, "largest_force_ev_per_angstrom": 0.03, "relaxed_positions_of_atoms_that_moved_over_0.15_angstrom": {"O1": [5.5, 8.18, 8.46], "O4": [1.01, 2.93, 8.59], "O20": [6.41, 4.78, 7.41], "O24": [4.74, 9.11, 6.16], "O27": [6.87, 1.68, 5.9], "O28": [7.1, 5.06, 1.71], "O38": [3.89, 3.72, 6.27], "O51": [3.68, 3.4, 9.08], "O56": [7.47, 2.21, 8.65], "O63": [4.22, 0.65, 6.94], "O66": [2.57, 3.32, 0.74], "O70": [7.67, 6.98, 8.26], "O72": [4.13, 6.12, 7.52], "Zr102": [6.98, 8.5, 7.03]}}]}